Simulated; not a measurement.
{"material": "amorphous SiO₂/largely crystalline HfO₂ with an oxide layer of 50% Sc and 50% Ta, at 10.9×10¹⁴ cations/cm²", "family": "thinner and thicker dipole layers between amorphous silica and largely crystalline hafnia", "design": {"dopant": "Ta", "codopant": "Sc", "share": 50, "cations": 12}, "added_cations_1e14_per_cm2": {"Sc": 5.44, "Ta": 5.44}, "method": "Learned potentials made this structure. NEP89 quenched the two films, and PET-MAD relaxed them, and then, with every mass set to 25 u, melted the middle of the stack at 5000 K, held it at 3200 K for 4.5 ps, cooled it to 1400 K in 9 ps and then to 100 K, and relaxed it. r²SCAN at 500 eV (PAW, Γ point, dipole correction) then relaxed it for up to 12 steps, towards 0.12 eV/Å. Atoms tagged 0 stayed where the potentials put them, and those tagged 2 moved as one body. The undoped stacks' and crystalline oxides' values were calculated beforehand in the DFT code, with the same PAW files. A threshold shift is the vacuum step of a blank, which is the same stack with a layer of HfO₂, less this stack's. The blank's layer has as many cations as this one. What HSE06 adds to the blank is taken from a blank with eight. No cell was tested for whether bonds still join the silica to the hafnia.", "check_against_measurements": "At this dose the method failed its check. With La, Al and Y, mean shifts from the blank were 0.37 V off, where predicting no shift gives 0.29, though the three came out in the measured order. From the stack with no layer, which wasn't the check's zero, they were 0.20 V off. The measured values were interpolated or scaled from other doses, and the other elements and quantities are unchecked at this one. Measured with Sc alone, in other stacks: −0.05 V for a whole film of its oxide, with fixed charge taken out (Adachi et al., ECS Transactions 11(4), 157, 2007). Measured with Ta alone, in other stacks: about +0.1 V from a cap of unknown dose (Sato et al., VLSI Symposium 2008).", "limits": "There is no silicon channel, gate metal or fixed charge, and the layer was put at the interface by hand. The potentials have no explicit long-range electrostatics. PET-MAD's energies favour large dipoles more than r²SCAN's do, so it probably exaggerates differences between layers. The slab's free faces can set its gap. The melt's height is fixed by an assumed volume for each oxide, which the added thickness mostly repeats.", "note": "This is one small glass. Its step scatters from glass to glass by 0.6 to 1.2 V, depending on the layer, so only the mean of many is a prediction. A state's shares are as the DFT code divides it among the atoms, and another division would give other shares.", "zero_of_the_shifts": "The blank only adds HfO₂ to HfO₂, which should shift nothing, yet its vacuum step lies 0.41 ± 0.05 V from that of the stack with no layer, for an unknown cause. So the zero of these shifts is unsure by about that much, and those from the blank were mostly more negative than the measured ones. This layer's mean shift is negative from the blank and positive from the stack with no layer, so the calculation doesn't show which way it moves a threshold.", "threshold_shift_of_all_cells_V": {"mean": -0.111, "standard_error": 0.075, "cells": 128, "mean_from_the_stack_with_no_layer": 0.299}, "r2SCAN": {"vacuum_step_hafnia_less_silica_eV": -1.943, "slab_gap_eV": 3.868, "highest_filled_state_shares": {"O": 0.94, "Si": 0.0, "Hf": 0.03, "Ta": 0.01, "Sc": 0.03}, "lowest_empty_state_shares": {"O": 0.36, "Si": 0.0, "Hf": 0.08, "Ta": 0.5, "Sc": 0.05}, "threshold_shift_V": 0.088, "largest_force_left_eV_per_angstrom": 0.107, "dopants": {"Sc": {"effective_coordination_number": 5.31, "oxygen_bond_angstrom": 2.098, "share_of_its_oxygens_on_Si": 0.24, "share_of_its_oxygens_on_Hf": 0.52}, "Ta": {"effective_coordination_number": 4.92, "oxygen_bond_angstrom": 1.93, "share_of_its_oxygens_on_Si": 0.31, "share_of_its_oxygens_on_Hf": 0.45}}, "Si_O_Si_bridges": 41, "oxygens_on_one_Si": 14, "O_O_bonds": 0}, "structure_from_the_learned_potentials": {"cell_angstrom": [10.5, 10.5, 31.0], "elements": "O O Si O O Si O Si Si O O O Si O O O O O O O O O O Si O O O O O Si Si O Si Si O O O O Si O O O O Si Si O Si Si Si O O Si Si O Si O O O Si O O O Si O Si O O Si O O O Si O O Hf O O O Hf O Hf O O O O O O Hf O O Hf O O O O O Hf O Hf O Hf O Hf O Hf Hf O Hf Hf Hf O Hf O O Hf O O Hf O Hf O Hf O O O O O O O O Hf Hf O Hf O O O O Hf O Hf O O O Ta O Ta O Sc O Sc O Ta O O Ta O O O O Sc O O O O O Ta Sc Sc O O O O O Sc O O O Ta O", "tags": "101110010000011110111100011001100101111000100010100000101101001000011010121221211211122112111121122211222212222121212122112212211112111222211212111111111111111111111111111111111111", "positions_angstrom": [[6.229, 7.985, 13.614], [4.267, 9.809, 9.075], [4.613, 1.488, 11.333], [1.682, 4.702, 13.946], [2.358, 9.322, 13.395], [1.011, 0.326, 7.028], [6.202, 9.382, 7.155], [7.806, 8.416, 13.412], [4.406, 6.244, 7.497], [1.91, 1.123, 5.927], [3.037, 5.492, 7.888], [6.726, 3.792, 5.467], [10.164, 8.204, 6.915], [0.435, 4.143, 11.735], [8.684, 7.253, 14.059], [4.208, 0.086, 15.397], [8.069, 2.504, 12.121], [7.624, 4.59, 7.885], [2.349, 9.573, 10.803], [8.207, 9.813, 14.155], [4.461, 2.84, 12.248], [3.391, 1.396, 10.209], [8.337, 10.475, 8.146], [10.288, 6.881, 9.457], [7.386, 8.302, 9.194], [1.809, 3.948, 9.585], [7.964, 8.787, 11.834], [5.408, 3.419, 7.749], [9.9, 5.67, 8.451], [3.334, 9.349, 12.079], [8.251, 10.241, 15.693], [10.489, 1.35, 7.734], [3.357, 1.663, 6.453], [1.571, 4.917, 10.845], [8.288, 2.269, 6.814], [2.92, 4.968, 11.735], [1.088, 6.397, 10.325], [1.449, 0.49, 15.611], [7.664, 7.692, 10.667], [9.252, 4.658, 5.963], [2.946, 2.609, 7.734], [0.332, 9.541, 6.302], [4.376, 0.102, 12.198], [2.288, 4.052, 8.063], [7.985, 3.82, 6.495], [8.599, 2.178, 9.449], [7.434, 2.455, 10.646], [4.647, 9.438, 7.534], [2.88, 10.474, 9.558], [0.233, 6.815, 6.28], [1.908, 10.267, 8.252], [6.268, 4.406, 8.738], [8.918, 1.454, 8.052], [4.84, 5.424, 6.131], [1.522, 2.045, 15.066], [10.433, 8.205, 8.53], [4.123, 7.944, 12.0], [6.667, 3.854, 10.186], [7.622, 9.087, 7.809], [9.062, 6.903, 10.514], [4.16, 0.255, 6.681], [5.475, 5.844, 8.706], [0.337, 4.034, 13.343], [4.175, 7.852, 7.287], [10.364, 5.351, 6.919], [8.543, 8.26, 6.756], [1.026, 4.237, 7.062], [5.384, 7.075, 12.536], [8.916, 9.38, 16.866], [4.233, 2.712, 5.537], [6.117, 1.437, 10.68], [5.255, 3.833, 6.152], [8.426, 3.716, 15.989], [6.711, 1.012, 25.472], [6.786, 2.696, 21.369], [6.714, 4.512, 25.482], [1.46, 1.01, 25.473], [8.07, 4.366, 21.506], [2.755, 9.753, 25.104], [0.75, 7.985, 21.634], [9.499, 4.445, 20.076], [9.481, 2.76, 23.713], [6.823, 1.722, 17.529], [8.242, 4.704, 18.332], [0.246, 2.483, 14.036], [9.152, 8.012, 25.525], [6.759, 6.259, 23.521], [3.129, 3.849, 17.199], [6.1, 6.108, 20.037], [6.756, 9.762, 23.515], [1.6, 6.128, 21.253], [0.368, 1.131, 21.92], [3.355, 6.521, 20.199], [5.667, 8.049, 21.757], [6.76, 2.769, 23.519], [0.332, 4.58, 21.825], [7.211, 9.184, 18.105], [1.508, 6.256, 23.521], [2.758, 2.756, 25.106], [6.712, 8.013, 25.474], [6.988, 9.914, 21.426], [9.194, 6.353, 20.596], [8.007, 9.759, 25.099], [4.228, 9.755, 23.713], [0.094, 1.01, 23.999], [8.008, 2.758, 25.103], [5.783, 9.923, 19.582], [8.008, 6.259, 25.106], [2.756, 6.254, 25.108], [0.093, 8.009, 24.0], [3.901, 8.006, 25.531], [4.106, 0.841, 19.724], [3.906, 4.505, 25.533], [5.322, 2.651, 19.945], [5.342, 8.007, 24.003], [0.405, 8.21, 18.566], [4.23, 6.257, 23.72], [9.626, 1.134, 20.199], [1.459, 8.006, 25.476], [0.096, 4.51, 24.003], [5.548, 4.379, 21.893], [4.43, 4.554, 20.163], [9.152, 1.007, 25.524], [9.479, 9.76, 23.707], [2.962, 3.51, 19.184], [3.9, 1.001, 25.526], [1.51, 2.766, 23.519], [3.406, 9.374, 20.484], [9.847, 1.331, 18.029], [5.594, 0.93, 21.867], [4.701, 7.976, 19.984], [5.347, 4.509, 24.007], [0.831, 5.698, 19.296], [1.697, 2.858, 21.405], [2.883, 4.494, 21.587], [4.232, 2.759, 23.719], [1.506, 9.757, 23.517], [9.155, 4.507, 25.527], [5.341, 1.007, 24.001], [8.201, 8.276, 21.704], [7.405, 6.39, 21.581], [1.463, 4.509, 25.481], [0.3, 2.845, 19.973], [9.48, 6.259, 23.717], [5.544, 1.309, 15.987], [2.814, 2.374, 14.128], [3.509, 4.099, 13.38], [1.716, 8.557, 16.598], [8.366, 2.634, 14.08], [8.036, 7.445, 18.589], [0.972, 10.213, 17.804], [4.872, 5.766, 13.403], [6.792, 5.978, 18.079], [1.537, 3.001, 16.392], [2.879, 1.274, 21.207], [2.804, 9.368, 15.214], [2.777, 5.931, 17.115], [0.465, 10.165, 19.885], [5.59, 7.792, 18.085], [3.866, 7.866, 15.22], [9.658, 8.273, 20.146], [5.124, 4.967, 18.024], [6.416, 6.81, 11.278], [8.33, 9.918, 19.676], [8.14, 1.082, 21.634], [6.653, 10.096, 16.257], [1.115, 6.758, 17.596], [1.718, 9.964, 21.445], [8.775, 5.756, 15.284], [6.332, 2.205, 14.633], [4.016, 4.416, 15.293], [10.329, 6.136, 16.495], [2.78, 0.401, 18.364], [8.707, 1.289, 15.699], [4.735, 6.207, 15.681], [8.258, 2.646, 19.592], [9.366, 4.538, 13.785], [4.386, 2.307, 17.009], [8.455, 2.549, 17.476], [6.814, 6.15, 16.186]]}, "structure_after_r2SCAN": {"cell_angstrom": [10.5, 10.5, 31.0], "elements": "O O Si O O Si O Si Si O O O Si O O O O O O O O O O Si O O O O O Si Si O Si Si O O O O Si O O O O Si Si O Si Si Si O O Si Si O Si O O O Si O O O Si O Si O O Si O O O Si O O Hf O O O Hf O Hf O O O O O O Hf O O Hf O O O O O Hf O Hf O Hf O Hf O Hf Hf O Hf Hf Hf O Hf O O Hf O O Hf O Hf O Hf O O O O O O O O Hf Hf O Hf O O O O Hf O Hf O O O Ta O Ta O Sc O Sc O Ta O O Ta O O O O Sc O O O O O Ta Sc Sc O O O O O Sc O O O Ta O", "tags": "101110010000011110111100011001100101111000100010100000101101001000011010121221211211122112111121122211222212222121212122112212211112111222211212111111111111111111111111111111111111", "positions_angstrom": [[6.28, 8.259, 13.496], [4.267, 9.809, 9.075], [4.63, 1.582, 11.294], [1.761, 4.958, 13.887], [2.342, 9.47, 13.347], [1.011, 0.326, 7.028], [6.202, 9.382, 7.155], [7.862, 8.658, 13.284], [4.406, 6.244, 7.497], [1.91, 1.123, 5.927], [3.037, 5.492, 7.888], [6.726, 3.792, 5.467], [10.164, 8.204, 6.915], [0.46, 4.338, 11.728], [8.744, 7.534, 13.98], [4.158, 0.539, 15.317], [8.1, 2.647, 12.086], [7.624, 4.59, 7.885], [2.333, 9.686, 10.787], [8.306, 10.086, 13.929], [4.503, 2.964, 12.175], [3.441, 1.46, 10.146], [8.337, 10.475, 8.146], [10.288, 6.881, 9.457], [7.386, 8.302, 9.194], [1.824, 3.967, 9.594], [8.041, 8.916, 11.697], [5.408, 3.419, 7.749], [9.9, 5.67, 8.451], [3.327, 9.477, 12.044], [8.254, 10.571, 15.438], [10.489, 1.35, 7.734], [3.357, 1.663, 6.453], [1.616, 5.01, 10.796], [8.288, 2.269, 6.814], [2.986, 5.093, 11.658], [1.144, 6.474, 10.261], [1.416, 0.76, 15.473], [7.712, 7.728, 10.648], [9.252, 4.658, 5.963], [2.946, 2.609, 7.734], [0.332, 9.541, 6.302], [4.363, 0.23, 12.196], [2.288, 4.052, 8.063], [7.985, 3.82, 6.495], [8.599, 2.178, 9.449], [7.45, 2.5, 10.622], [4.647, 9.438, 7.534], [2.898, 10.53, 9.526], [0.233, 6.815, 6.28], [1.908, 10.267, 8.252], [6.268, 4.406, 8.738], [8.918, 1.454, 8.052], [4.84, 5.424, 6.131], [1.517, 2.306, 14.965], [10.433, 8.205, 8.53], [4.138, 8.088, 11.944], [6.67, 3.888, 10.189], [7.622, 9.087, 7.809], [9.083, 6.891, 10.532], [4.16, 0.255, 6.681], [5.475, 5.844, 8.706], [0.371, 4.341, 13.335], [4.175, 7.852, 7.287], [10.364, 5.351, 6.919], [8.543, 8.26, 6.756], [1.026, 4.237, 7.062], [5.425, 7.278, 12.499], [8.893, 9.858, 16.715], [4.233, 2.712, 5.537], [6.151, 1.475, 10.691], [5.255, 3.833, 6.152], [8.424, 4.115, 16.04], [6.799, 1.772, 25.251], [6.826, 3.445, 21.172], [6.802, 5.271, 25.261], [1.547, 1.77, 25.252], [8.101, 5.086, 21.185], [2.843, 10.512, 24.883], [0.785, 8.729, 21.497], [9.552, 5.183, 19.778], [9.569, 3.52, 23.492], [6.92, 1.733, 17.446], [8.238, 5.722, 18.276], [0.228, 2.802, 14.014], [9.24, 8.772, 25.304], [6.847, 7.018, 23.299], [3.163, 4.177, 17.083], [6.031, 6.828, 19.891], [6.844, 10.522, 23.294], [1.565, 6.869, 21.057], [0.438, 1.868, 21.689], [3.304, 7.26, 19.95], [5.699, 8.818, 21.56], [6.848, 3.528, 23.297], [0.38, 5.267, 21.623], [7.136, 9.958, 17.946], [1.595, 7.016, 23.299], [2.846, 3.516, 24.885], [6.799, 8.773, 25.253], [7.004, 10.673, 21.202], [9.367, 7.074, 20.487], [8.095, 10.518, 24.878], [4.315, 10.514, 23.492], [0.181, 1.77, 23.778], [8.096, 3.518, 24.882], [5.743, 10.669, 19.417], [8.096, 7.019, 24.884], [2.844, 7.014, 24.887], [0.181, 8.769, 23.778], [3.989, 8.766, 25.31], [4.077, 1.654, 19.401], [3.994, 5.264, 25.311], [5.438, 3.434, 19.734], [5.43, 8.766, 23.782], [0.501, 8.674, 18.474], [4.318, 7.016, 23.499], [9.706, 1.822, 20.015], [1.547, 8.766, 25.254], [0.184, 5.269, 23.782], [5.586, 5.125, 21.692], [4.453, 5.27, 19.993], [9.24, 1.766, 25.303], [9.567, 10.52, 23.486], [3.024, 3.922, 19.11], [3.988, 1.761, 25.305], [1.598, 3.526, 23.298], [3.394, 10.091, 20.272], [10.025, 1.778, 17.794], [5.665, 1.702, 21.676], [4.679, 8.717, 19.817], [5.435, 5.268, 23.786], [0.886, 6.177, 19.112], [1.758, 3.586, 21.138], [2.907, 5.247, 21.356], [4.32, 3.518, 23.498], [1.594, 10.517, 23.296], [9.243, 5.267, 25.305], [5.429, 1.766, 23.78], [8.23, 9.022, 21.499], [7.483, 7.134, 21.34], [1.551, 5.268, 25.26], [0.307, 3.537, 19.732], [9.568, 7.019, 23.495], [5.546, 1.669, 15.9], [2.785, 2.59, 13.98], [3.569, 4.263, 13.298], [1.825, 8.908, 16.514], [8.349, 3.03, 13.965], [7.917, 8.263, 18.652], [0.994, 10.656, 17.657], [4.909, 5.989, 13.394], [6.739, 6.769, 17.962], [1.637, 3.265, 16.281], [2.929, 1.984, 20.984], [2.874, 9.675, 15.121], [2.729, 6.21, 16.884], [0.428, 10.758, 19.725], [5.551, 8.548, 17.914], [4.001, 8.232, 15.164], [9.64, 9.006, 19.937], [5.093, 5.642, 17.844], [6.458, 6.889, 11.291], [8.329, 10.7, 19.484], [8.194, 1.866, 21.389], [6.628, 10.45, 15.878], [1.17, 7.206, 17.445], [1.77, 10.674, 21.241], [8.754, 6.126, 15.286], [6.307, 2.675, 14.614], [4.11, 4.56, 15.24], [10.335, 6.602, 16.4], [2.693, 0.978, 18.182], [8.692, 1.633, 15.453], [4.752, 6.456, 15.577], [8.337, 3.311, 19.148], [9.402, 4.872, 13.773], [4.537, 2.613, 17.198], [8.506, 2.737, 17.274], [6.805, 6.687, 16.047]]}, "run_times": ["melt and quench of 2 cells with the learned potential PET-MAD, 64 runs (180 atoms): 2,666 to 7,675 s each on 4 vCPUs (AMD EPYC, Intel Xeon).", "r²SCAN relaxation, 128 runs (180 atoms): 144 to 955 s each on 16 vCPUs (AMD EPYC, Intel Xeon).", "HSE06 single point, 4 runs (180 atoms): 532 to 933 s each on 16 vCPUs (AMD EPYC)."]}